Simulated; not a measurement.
{"formula": "K2Hg3Ge2Se8", "space_group": "Aea2", "property": "orbital make-up of the electronic states", "method": {"name": "r²SCAN+rVV10, with Löwdin's projections of the states", "program": "our DFT code", "known_error": "In our tests on 61 crystals, our DFT code and VASP agreed within 0.05 eV on a centre and 1 point on a share nine times in ten, but another choice of orbitals often changes a share by 10 to 60% of itself, and typically moves a centre by 0.1 eV, or by 0.3 for an early metal's d and 0.7 for a metal's p."}, "notes": ["Our DFT code projects the states on free atoms' orbitals, made orthogonal by Löwdin's method, and our own script averages over energy, so counts and shares are approximate.", "A shell's centre is the mean energy of the middle 80% of its filled states, over all its element's atoms, and its marks are the means around their 10% and 90% points. Its count includes its share of the bonds, so a formally empty shell has one too.", "Energies are from the valence-band top, and states are counted down to −17 eV. A shell may have gaps between its marks, so its centre is a mean and needn't be a level. Weight in a distant band can pull a mark far out, and the centre too.", "The shares of the highest filled and the lowest empty state are means over any states that are degenerate with them. Those within 0.3 eV can differ, since a flatter band nearby can outweigh that state.", "These states are calculated without spin–orbit coupling, which would split Hg 5d and Se 4p.", "The remaining notes are on the crystal's structure and ground state.", "Without spin–orbit coupling, a narrow gap in r²SCAN+rVV10 of a compound of Sb, Te, Hg or Tl can be too wide as well as too narrow."], "caution": "Some of these results are doubtful; see the notes after them.", "values": {"filled_shells": {"K 3p": {"electrons_per_atom": 6.0, "centre_eV": -13.38, "lower_mark_eV": -13.5, "upper_mark_eV": -13.0}, "Hg 5d": {"electrons_per_atom": 9.9, "centre_eV": -6.75, "lower_mark_eV": -7.3, "upper_mark_eV": -6.0}, "Ge 4s": {"electrons_per_atom": 1.3, "centre_eV": -9.82, "lower_mark_eV": -14.2, "upper_mark_eV": -6.6}, "Ge 4p": {"electrons_per_atom": 2.3, "centre_eV": null, "lower_mark_eV": null, "upper_mark_eV": -2.6}, "Se 4p": {"electrons_per_atom": 4.7, "centre_eV": -2.3, "lower_mark_eV": -5.6, "upper_mark_eV": -0.8}}, "shares_within_0.3_eV_of_the_valence_band_top_percent": {"Se 4p": 86, "Hg 5d": 7, "Ge 4p": 2, "the rest": 5}, "shares_within_0.3_eV_of_the_conduction_band_bottom_percent": {"Se 4p": 43, "Hg 5d": 4, "Ge 4s": 3, "Ge 4p": 2, "the rest": 48}, "shares_of_the_highest_filled_state_percent": {"Se 4p": 84, "Hg 5d": 8, "Ge 4p": 1, "the rest": 7}, "shares_of_the_lowest_empty_state_percent": {"Se 4p": 41, "Hg 5d": 4, "Ge 4s": 4, "Ge 4p": 2, "the rest": 50}}, "structure": {"cell": {"a": 19.97, "b": 10.138, "c": 8.491}, "sites": [["K", "8b", 0.1206, 0.2109, 0], ["Hg", "4a", 0, 0, 0.3523], ["Hg", "8b", 0.2422, 0.4573, 0.1847], ["Ge", "8b", 0.1314, 0.2156, 0.501], ["Se", "8b", 0.0316, 0.2372, 0.3483], ["Se", "8b", 0.119, 0.0218, 0.6549], ["Se", "8b", 0.1321, 0.4112, 0.6538], ["Se", "8b", 0.2274, 0.2089, 0.3489]], "relaxed_in": "r²SCAN+rVV10", "starting_structure": "a measured one from the Crystallography Open Database"}, "ground_state": {"method": "r²SCAN+rVV10", "program": "our DFT code", "energy_above_hull_meV_per_atom": 0, "magnetic_order": "none"}, "notes_on_the_results": {"notes": ["Part of Ge 4p lies far down, among the s bands, which pull its lower mark down to −12.9 eV, and can pull its centre too, which comes out at −5.81 eV, so neither is given as a value.", "The highest energy at which K 3p holds most of the states is −13.29 eV, and the next band begins 0.15 eV above that.", "The rest of the states lies in shells that aren't named, such as most elements' outer s, or in no orbital, as between the atoms. At the conduction-band bottom it is so large that the named shells are a poor description. Most metals' empty p shells aren't projected on, so their neighbours' counts and shares take in part of that weight."]}, "run_times": {"this_property": ["Our DFT code, r²SCAN+rVV10 single point with density of states (30 atoms, 48 k-points, 243-point k-mesh for the density of states): 5.1 min on 16 vCPUs (Intel Xeon)."]}}